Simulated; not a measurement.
{"formula": "RbYHgI6", "space_group": "P312", "property": "orbital make-up of the electronic states", "method": {"name": "r²SCAN+rVV10, with Löwdin's projections of the states", "program": "our DFT code", "known_error": "In our tests on 61 crystals, our DFT code and VASP agreed within 0.05 eV on a centre and 1 point on a share nine times in ten, but another choice of orbitals often changes a share by 10 to 60% of itself, and typically moves a centre by 0.1 eV, or by 0.3 for an early metal's d and 0.7 for a metal's p."}, "notes": ["Our DFT code projects the states on free atoms' orbitals, made orthogonal by Löwdin's method, and our own script averages over energy, so counts and shares are approximate.", "A shell's centre is the mean energy of the middle 80% of its filled states, over all its element's atoms, and its marks are the means around their 10% and 90% points. Its count includes its share of the bonds, so a formally empty shell has one too.", "Energies are from the valence-band top, and states are counted down to −17 eV. A shell may have gaps between its marks, so its centre is a mean and needn't be a level. Weight in a distant band can pull a mark far out, and the centre too.", "The shares of the highest filled and the lowest empty state are means over any states that are degenerate with them. Those within 0.3 eV can differ, since a flatter band nearby can outweigh that state.", "The d shell of Y is wide enough to take in part of the neighbours' states, so its weight in the filled states can be too high.", "These states are calculated without spin–orbit coupling, which would split Hg 5d, I 5p and Rb 4p.", "The remaining notes are on the crystal's structure and ground state.", "The gap of a halide in r²SCAN+rVV10 is typically 25 to 35% too narrow, by our tests.", "With spin–orbit coupling a gap in r²SCAN+rVV10 is usually too narrow, so it needn't be nearer the real one than the gap without."], "caution": "Some of these results are doubtful; see the notes after them.", "structure": {"cell": {"a": 7.803, "c": 7.679}, "sites": [["Rb", "1a", 0, 0, 0], ["Y", "1d", "1/3", "2/3", 0.5], ["Hg", "1f", "2/3", "1/3", 0.5], ["I", "6l", -0.0001, 0.3739, 0.7306]], "relaxed_in": "r²SCAN+rVV10", "starting_structure": "a calculated one from the Alexandria database"}, "values": {"filled_shells": {"Rb 4p": {"electrons_per_atom": 6.0, "centre_eV": -9.85, "lower_mark_eV": -9.9, "upper_mark_eV": -9.8}, "Y 4d": {"electrons_per_atom": 1.7, "centre_eV": null, "lower_mark_eV": null, "upper_mark_eV": -0.9}, "Hg 5d": {"electrons_per_atom": 10.0, "centre_eV": -5.81, "lower_mark_eV": -5.9, "upper_mark_eV": -5.4}, "I 5p": {"electrons_per_atom": 5.4, "centre_eV": -1.23, "lower_mark_eV": -2.6, "upper_mark_eV": -0.2}}, "shares_within_0.3_eV_of_the_valence_band_top_percent": {"I 5p": 94, "Hg 5d": 4, "the rest": 1}, "shares_within_0.3_eV_of_the_conduction_band_bottom_percent": {"I 5p": 34, "Y 4d": 15, "the rest": 51}, "shares_of_the_highest_filled_state_percent": {"I 5p": 94, "Hg 5d": 5, "the rest": 1}, "shares_of_the_lowest_empty_state_percent": {"I 5p": 29, "Y 4d": 15, "the rest": 56}}, "ground_state": {"method": "r²SCAN+rVV10", "program": "our DFT code", "energy_above_hull_meV_per_atom": 60, "magnetic_order": "none"}, "notes_on_the_results": {"notes": ["Part of Y 4d lies far down, among the s bands, which pull its lower mark down to −10.2 eV, and can pull its centre too, which comes out at −2.35 eV, so neither is given as a value.", "The highest energy at which Rb 4p holds most of the states is −9.78 eV, and the next band begins 3.85 eV above that.", "The rest of the states lies in shells that aren't named, such as most elements' outer s, or in no orbital, as between the atoms. At the conduction-band bottom it is so large that the named shells are a poor description. Most metals' empty p shells aren't projected on, so their neighbours' counts and shares take in part of that weight."]}, "run_times": {"this_property": ["Our DFT code, r²SCAN+rVV10 single point with density of states (9 atoms, 4×4×4 k-mesh, 8×8×8 k-mesh for the density of states): 49 s on 16 vCPUs (Intel Xeon)."]}}